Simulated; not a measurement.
{"formula": "Mg(SH)I", "space_group": "P6_3mc", "property": "band gap", "method": {"name": "HSE06, without phonons or spin–orbit coupling, but for the values that name the coupling", "program": "dft", "known_error": "In our tests on crystals other than halides to which it gave 4 to 6 eV, HSE06 missed 14 measured band gaps by 0.4 eV on average, nearly always too narrow, and 28 edges of absorption by as much, either way."}, "notes": ["The change that spin–orbit coupling makes to the gap is from HSE06 made self-consistent with it."], "values": {"band_gap_eV": 4.31, "gap_type": "indirect", "valence_top_at": "Γ", "conduction_bottom_at": "M", "least_direct_gap_eV": 4.41, "least_direct_gap_at": "Γ", "band_gap_with_spin_orbit_eV": 3.93, "least_direct_gap_with_spin_orbit_eV": 4.03}, "structure": {"cell": {"a": 4.053, "c": 12.774}, "sites": [["Mg", "2b", "1/3", "2/3", 0], ["H", "2a", 0, 0, 0.1879], ["S", "2a", 0, 0, 0.0825], ["I", "2b", "1/3", "2/3", 0.3551]], "relaxed_in": "r²SCAN+rVV10", "starting_structure": "a calculated one, made by putting other elements into a structure from the Materials Project or the Crystallography Open Database and relaxing it with the learned potential PET-OMat"}, "ground_state": {"method": "r²SCAN+rVV10", "program": "dft", "energy_above_hull_meV_per_atom": 20, "band_gap_eV": 3.85, "band_gap_with_spin_orbit_eV": 3.51, "magnetic_order": "none"}, "run_times": {"this_property": ["HSE06 single point with band energies (8 atoms, 50 k-points, bands at 2 k-points): 11 s on 16 vCPUs (AMD EPYC).", "HSE06 single point (8 atoms, 32 k-points): 9 s on 16 vCPUs (AMD EPYC).", "HSE06+SOC single point (8 atoms, 32 k-points): 30 s on 16 vCPUs (AMD EPYC).", "Together these used 13 vCPU-minutes."]}}